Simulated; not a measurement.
{"material": "monolayer SnSe on Ru(10-11)", "family": "contacts to monolayer semiconductors", "design": {"channel": "SnSe", "contact": "Ru", "face": "(10-11)"}, "system": "monolayer SnSe on Ru(10-11)", "channel": "SnSe", "contact": "Ru", "contact_structure": "hcp", "contact_face": "(10-11)", "method": "One unstrained sheet on a slab of the contact, relaxed in r²SCAN+rVV10 by our DFT code, with 0.1 eV of Gaussian smearing, from a structure that the learned potential PET-MAD had chosen and relaxed. The free sheet's HSE06 band edges, with spin–orbit shifts from r²SCAN in VASP, are placed by the electrostatic potential at the sheet's innermost atoms. The values are the cells' weighted mean.", "check_against_measurements": {"summary": "Against published spectra of 18 monolayers on clean conductors (such as those of Bruix et al.), hole barriers were 0.20 eV off (root mean square, and 0.64 at worst), and the change from one channel to another 0.13 eV off, while three monolayer transistors' electron barriers (Xing et al. and Liu et al.) were 0.16 to 0.63 eV under the calculated ones. The change from one contact to another is much less sure: in those spectra it was 0.23 eV off, no better than predicting no change (0.20), and in devices, mostly of thicker flakes that were calculated as one sheet, it was 0.34 eV off against 0.42, a gain that rests on one laboratory's series, with only 5 of 14 large calculated changes measured at half their size or more. One more measured contact gave no result, as its relaxation didn't settle. A later comparison, with one spectrum each of MoSSe, WSSe, PtTe₂, phosphorene, arsenene and PbI₂ (such as that of Sakano et al.), was worse: their hole barriers were 0.38 eV off (0.73 for phosphorene), and a change of channel 0.41 eV, against 0.73 for predicting none. Beyond those, only the dichalcogenides of Mo and W, PtSe₂, InSe and GaSe were compared. The other properties, the metallic compounds and most of the other contacts weren't.", "properties": {"electron barrier": {"bar": "missed, with an error of 0.23 eV in a change of contact in spectra, against 0.20 for predicting no change, though it met the bar in devices and, over all the spectra, for a change of channel", "least_change_taken_as_resolved": "0.45 eV"}, "hole barrier": {"bar": "missed, with an error of 0.23 eV in a change of contact in spectra, against 0.20 for predicting no change, though it met the bar in devices and, over all the spectra, for a change of channel", "least_change_taken_as_resolved": "0.45 eV"}}, "failed": {"a barrier's change between two contacts, against spectra": "an error in a change of 0.23 eV, against a bar of 0.40 and 0.20 for predicting no change, though it beat that against devices"}}, "limits": "This is an ideal, clean and static contact to an undoped sheet, unlike a metal that is evaporated straight onto one. The free sheet's edges are moved rigidly, which leaves out the contact's screening of the gap and the mixing of their states. Barriers read from transistors can be far lower. Only pure Fe, Co and Ni have spin, and no charge density wave is looked for, though a contact's free top layer can relax into one. The sheet can shift one thin slab's work function by up to about 0.3 eV.", "caution": "Some of these results are doubtful; see the notes after them.", "definitions": "The electron barrier is the sheet's conduction edge less the Fermi level, and the hole barrier the Fermi level less its valence edge. The spacing is between the two facing planes of atoms. The work of separation parts the two without letting either relax.", "free_sheet": {"structure": "puckered", "lattice_A": [4.163, 4.5], "ionisation_energy_eV": 4.752, "electron_affinity_eV": 3.206}, "values": {"electron_barrier_eV": 0.608, "hole_barrier_eV": 0.937, "work_function_of_slab_underside_eV": 5.052, "vacuum_level_change_on_adding_sheet_eV": -0.51, "rigid_work_of_separation_J_per_m2": 3.434, "spacing_between_outer_planes_A": 2.057}, "cells": [{"contact_thickness": "10 planes", "contact_strains": [0.0206, -0.0177], "area_A2": 131.15, "weight": 0.5, "values": {"electron_barrier_eV": 0.565, "hole_barrier_eV": 0.98, "work_function_of_slab_underside_eV": 5.063, "vacuum_level_change_on_adding_sheet_eV": -0.64, "rigid_work_of_separation_J_per_m2": 3.223, "spacing_between_outer_planes_A": 2.009}, "largest_force_eV_per_A": 0.038, "structure_from_learned_potential": {"cell_A": [[4.163, 9.0, 0.0], [-12.489, 4.5, 0.0], [0.0, 0.0, 28.341]], "symbols": ["Sn", "Sn", "Se", "Se", "Sn", "Sn", "Se", "Se", "Sn", "Sn", "Se", "Se", "Sn", "Sn", "Se", "Se", "Sn", "Sn", "Se", "Se", "Sn", "Sn", "Se", "Se", "Sn", "Sn", "Se", "Se", "Ru", "Ru", "Ru", "Ru", "Ru", "Ru", "Ru", "Ru", "Ru", "Ru", "Ru", "Ru", "Ru", "Ru", "Ru", "Ru", "Ru", "Ru", "Ru", "Ru", "Ru", "Ru", "Ru", "Ru", "Ru", "Ru", "Ru", "Ru", "Ru", "Ru", "Ru", "Ru", "Ru", "Ru", "Ru", "Ru", "Ru", "Ru", "Ru", "Ru", "Ru", "Ru", "Ru", "Ru", "Ru", "Ru", "Ru", "Ru", "Ru", "Ru", "Ru", "Ru", "Ru", "Ru", "Ru", "Ru", "Ru", "Ru", "Ru", "Ru", "Ru", "Ru", "Ru", "Ru", "Ru", "Ru", "Ru", "Ru", "Ru", "Ru", "Ru", "Ru", "Ru", "Ru", "Ru", "Ru", "Ru", "Ru", "Ru", "Ru", "Ru", "Ru", "Ru", "Ru", "Ru", "Ru", "Ru", "Ru", "Ru", "Ru", "Ru", "Ru", "Ru", "Ru", "Ru", "Ru", "Ru", "Ru", "Ru", "Ru"], "positions_A": [[-4.92, 12.959, 17.53], [-2.961, 15.358, 20.409], [-5.124, 13.571, 20.143], [-2.882, 15.695, 17.586], [-5.738, 16.401, 17.602], [-3.276, 19.832, 20.075], [-5.16, 18.098, 20.995], [-3.218, 19.424, 17.138], [-0.075, 14.447, 17.333], [1.116, 15.29, 21.341], [-0.868, 13.591, 20.001], [1.5, 16.208, 18.822], [-0.717, 17.567, 17.601], [1.429, 20.067, 20.358], [-1.093, 18.202, 20.16], [1.248, 20.184, 17.468], [2.824, 8.144, 17.556], [5.566, 11.222, 20.244], [3.225, 9.226, 19.936], [4.071, 11.0, 16.896], [2.867, 13.753, 17.558], [5.219, 15.309, 20.56], [3.255, 13.682, 21.32], [5.612, 14.636, 17.578], [3.871, 17.315, 17.427], [5.389, 20.119, 20.183], [3.414, 18.439, 20.853], [4.635, 20.079, 17.283], [2.139, 4.555, 15.461], [0.068, 0.023, 15.441], [0.066, 6.339, 15.565], [-2.06, 1.857, 15.454], [-2.065, 8.134, 15.429], [-4.112, 3.635, 15.442], [-4.06, 9.986, 15.55], [-6.222, 5.479, 15.512], [-6.186, 11.798, 15.51], [-8.253, 7.271, 15.464], [-8.675, 10.982, 15.108], [-10.743, 6.495, 15.122], [1.706, 8.298, 15.1], [-0.353, 3.792, 15.081], [-0.362, 10.07, 15.118], [-2.405, 5.6, 15.1], [-6.582, 2.939, 15.12], [-4.487, 7.397, 15.115], [-8.661, 4.737, 15.062], [-6.566, 9.207, 15.104], [-8.644, 8.934, 13.446], [-10.725, 4.434, 13.446], [1.764, 6.234, 13.446], [-0.317, 1.734, 13.446], [-0.317, 8.034, 13.446], [-2.399, 3.534, 13.446], [-2.399, 9.835, 13.446], [-4.481, 5.334, 13.446], [-4.481, 11.635, 13.446], [-6.562, 7.134, 13.446], [-6.962, 10.874, 13.089], [-9.044, 6.373, 13.089], [3.446, 8.174, 13.089], [1.364, 3.673, 13.089], [1.364, 9.974, 13.089], [-0.717, 5.473, 13.089], [-4.88, 2.773, 13.089], [-2.799, 7.273, 13.089], [-6.962, 4.573, 13.089], [-4.88, 9.074, 13.089], [-6.88, 8.868, 11.373], [-8.961, 4.368, 11.373], [-8.961, 10.669, 11.373], [-11.043, 6.168, 11.373], [1.447, 7.968, 11.373], [-0.635, 3.468, 11.373], [-0.635, 9.769, 11.373], [-2.716, 5.268, 11.373], [-6.88, 2.568, 11.373], [-4.798, 7.068, 11.373], [-5.198, 10.808, 11.029], [-7.279, 6.307, 11.029], [-7.279, 12.608, 11.029], [-9.361, 8.108, 11.029], [-1.035, 0.907, 11.029], [1.047, 5.407, 11.029], [-3.116, 2.707, 11.029], [-1.035, 7.207, 11.029], [-5.198, 4.507, 11.029], [-3.116, 9.008, 11.029], [-5.115, 8.802, 9.286], [-7.197, 4.302, 9.286], [-7.197, 10.603, 9.286], [-9.279, 6.102, 9.286], [3.211, 7.902, 9.286], [1.129, 3.402, 9.286], [1.129, 9.703, 9.286], [-0.952, 5.202, 9.286], [-5.115, 2.502, 9.286], [-3.034, 7.002, 9.286], [-3.434, 10.742, 8.972], [-5.515, 6.241, 8.972], [-9.678, 3.541, 8.972], [-7.597, 8.041, 8.972], [-11.76, 5.341, 8.972], [-9.678, 9.842, 8.972], [-1.352, 2.641, 8.972], [0.729, 7.141, 8.972], [-3.434, 4.441, 8.972], [-1.352, 8.942, 8.972], [-3.351, 8.736, 7.285], [-5.433, 4.236, 7.285], [-5.433, 10.537, 7.285], [-7.514, 6.036, 7.285], [-7.514, 12.337, 7.285], [-9.596, 7.836, 7.285], [-1.27, 0.636, 7.285], [0.812, 5.136, 7.285], [-3.351, 2.436, 7.285], [-1.27, 6.936, 7.285], [-1.67, 10.676, 7.0], [-3.751, 6.175, 7.0], [-7.914, 3.475, 7.0], [-5.833, 7.976, 7.0], [-9.996, 5.275, 7.0], [-7.914, 9.776, 7.0], [0.412, 2.575, 7.0], [2.494, 7.075, 7.0], [-1.67, 4.375, 7.0], [0.412, 8.876, 7.0]]}, "structure_after_dft": {"cell_A": [[4.163, 9.0, 0.0], [-12.489, 4.5, 0.0], [0.0, 0.0, 28.341]], "symbols": ["Sn", "Sn", "Se", "Se", "Sn", "Sn", "Se", "Se", "Sn", "Sn", "Se", "Se", "Sn", "Sn", "Se", "Se", "Sn", "Sn", "Se", "Se", "Sn", "Sn", "Se", "Se", "Sn", "Sn", "Se", "Se", "Ru", "Ru", "Ru", "Ru", "Ru", "Ru", "Ru", "Ru", "Ru", "Ru", "Ru", "Ru", "Ru", "Ru", "Ru", "Ru", "Ru", "Ru", "Ru", "Ru", "Ru", "Ru", "Ru", "Ru", "Ru", "Ru", "Ru", "Ru", "Ru", "Ru", "Ru", "Ru", "Ru", "Ru", "Ru", "Ru", "Ru", "Ru", "Ru", "Ru", "Ru", "Ru", "Ru", "Ru", "Ru", "Ru", "Ru", "Ru", "Ru", "Ru", "Ru", "Ru", "Ru", "Ru", "Ru", "Ru", "Ru", "Ru", "Ru", "Ru", "Ru", "Ru", "Ru", "Ru", "Ru", "Ru", "Ru", "Ru", "Ru", "Ru", "Ru", "Ru", "Ru", "Ru", "Ru", "Ru", "Ru", "Ru", "Ru", "Ru", "Ru", "Ru", "Ru", "Ru", "Ru", "Ru", "Ru", "Ru", "Ru", "Ru", "Ru", "Ru", "Ru", "Ru", "Ru", "Ru", "Ru", "Ru", "Ru", "Ru"], "positions_A": [[-4.862, 12.848, 17.487], [-3.028, 15.356, 20.373], [-5.192, 13.568, 20.051], [-2.884, 15.696, 17.571], [-5.73, 16.417, 17.583], [-3.302, 19.869, 20.073], [-5.213, 18.132, 20.779], [-3.26, 19.413, 17.138], [-0.018, 14.58, 17.21], [1.031, 15.242, 21.285], [-0.923, 13.624, 19.879], [1.491, 16.25, 18.822], [-0.778, 17.571, 17.576], [1.506, 20.118, 20.391], [-1.139, 18.204, 20.114], [1.293, 20.123, 17.445], [2.875, 8.04, 17.524], [5.427, 11.129, 20.144], [3.229, 9.315, 19.919], [4.083, 10.965, 16.856], [2.828, 13.69, 17.501], [5.151, 15.307, 20.483], [3.226, 13.667, 21.299], [5.531, 14.63, 17.55], [3.968, 17.357, 17.366], [5.455, 20.239, 20.157], [3.501, 18.536, 20.853], [4.674, 20.138, 17.252], [2.124, 4.534, 15.453], [0.06, 0.005, 15.417], [0.037, 6.333, 15.519], [-2.085, 1.851, 15.416], [-2.077, 8.116, 15.407], [-4.144, 3.622, 15.403], [-4.072, 9.971, 15.541], [-6.246, 5.452, 15.48], [-6.23, 11.768, 15.485], [-8.274, 7.257, 15.428], [-8.692, 10.956, 15.095], [-10.758, 6.475, 15.109], [1.699, 8.274, 15.089], [-0.364, 3.776, 15.093], [-0.371, 10.071, 15.106], [-2.426, 5.574, 15.087], [-6.619, 2.915, 15.096], [-4.506, 7.389, 15.099], [-8.68, 4.696, 15.049], [-6.583, 9.195, 15.092], [-8.644, 8.934, 13.454], [-10.725, 4.434, 13.454], [1.764, 6.234, 13.454], [-0.317, 1.734, 13.454], [-0.317, 8.034, 13.454], [-2.399, 3.534, 13.454], [-2.399, 9.835, 13.454], [-4.481, 5.334, 13.454], [-4.481, 11.635, 13.454], [-6.562, 7.134, 13.454], [-6.962, 10.874, 13.084], [-9.044, 6.373, 13.084], [3.446, 8.174, 13.084], [1.364, 3.673, 13.084], [1.364, 9.974, 13.084], [-0.717, 5.473, 13.084], [-4.88, 2.773, 13.084], [-2.799, 7.273, 13.084], [-6.962, 4.573, 13.084], [-4.88, 9.074, 13.084], [-6.88, 8.868, 11.384], [-8.961, 4.368, 11.384], [-8.961, 10.669, 11.384], [-11.043, 6.168, 11.384], [1.447, 7.968, 11.384], [-0.635, 3.468, 11.384], [-0.635, 9.769, 11.384], [-2.716, 5.268, 11.384], [-6.88, 2.568, 11.384], [-4.798, 7.068, 11.384], [-5.198, 10.808, 11.044], [-7.279, 6.307, 11.044], [-7.279, 12.608, 11.044], [-9.361, 8.108, 11.044], [-1.035, 0.907, 11.044], [1.047, 5.407, 11.044], [-3.116, 2.707, 11.044], [-1.035, 7.207, 11.044], [-5.198, 4.507, 11.044], [-3.116, 9.008, 11.044], [-5.115, 8.802, 9.315], [-7.197, 4.302, 9.315], [-7.197, 10.603, 9.315], [-9.279, 6.102, 9.315], [3.211, 7.902, 9.315], [1.129, 3.402, 9.315], [1.129, 9.703, 9.315], [-0.952, 5.202, 9.315], [-5.115, 2.502, 9.315], [-3.034, 7.002, 9.315], [-3.434, 10.742, 8.981], [-5.515, 6.241, 8.981], [-9.678, 3.541, 8.981], [-7.597, 8.041, 8.981], [-11.76, 5.341, 8.981], [-9.678, 9.842, 8.981], [-1.352, 2.641, 8.981], [0.729, 7.141, 8.981], [-3.434, 4.441, 8.981], [-1.352, 8.942, 8.981], [-3.351, 8.736, 7.331], [-5.433, 4.236, 7.331], [-5.433, 10.537, 7.331], [-7.514, 6.036, 7.331], [-7.514, 12.337, 7.331], [-9.596, 7.836, 7.331], [-1.27, 0.636, 7.331], [0.812, 5.136, 7.331], [-3.351, 2.436, 7.331], [-1.27, 6.936, 7.331], [-1.67, 10.676, 7.044], [-3.751, 6.175, 7.044], [-7.914, 3.475, 7.044], [-5.833, 7.976, 7.044], [-9.996, 5.275, 7.044], [-7.914, 9.776, 7.044], [0.412, 2.575, 7.044], [2.494, 7.075, 7.044], [-1.67, 4.375, 7.044], [0.412, 8.876, 7.044]]}}, {"contact_thickness": "12 planes", "contact_strains": [0.0206, -0.0177], "area_A2": 131.15, "weight": 0.5, "values": {"electron_barrier_eV": 0.65, "hole_barrier_eV": 0.895, "work_function_of_slab_underside_eV": 5.041, "vacuum_level_change_on_adding_sheet_eV": -0.38, "rigid_work_of_separation_J_per_m2": 3.645, "spacing_between_outer_planes_A": 2.106}, "largest_force_eV_per_A": 0.025, "structure_from_learned_potential": {"cell_A": [[4.163, 9.0, 0.0], [-12.489, 4.5, 0.0], [0.0, 0.0, 30.398]], "symbols": ["Sn", "Sn", "Se", "Se", "Sn", "Sn", "Se", "Se", "Sn", "Sn", "Se", "Se", "Sn", "Sn", "Se", "Se", "Sn", "Sn", "Se", "Se", "Sn", "Sn", "Se", "Se", "Sn", "Sn", "Se", "Se", "Ru", "Ru", "Ru", "Ru", "Ru", "Ru", "Ru", "Ru", "Ru", "Ru", "Ru", "Ru", "Ru", "Ru", "Ru", "Ru", "Ru", "Ru", "Ru", "Ru", "Ru", "Ru", "Ru", "Ru", "Ru", "Ru", "Ru", "Ru", "Ru", "Ru", "Ru", "Ru", "Ru", "Ru", "Ru", "Ru", "Ru", "Ru", "Ru", "Ru", "Ru", "Ru", "Ru", "Ru", "Ru", "Ru", "Ru", "Ru", "Ru", "Ru", "Ru", "Ru", "Ru", "Ru", "Ru", "Ru", "Ru", "Ru", "Ru", "Ru", "Ru", "Ru", "Ru", "Ru", "Ru", "Ru", "Ru", "Ru", "Ru", "Ru", "Ru", "Ru", "Ru", "Ru", "Ru", "Ru", "Ru", "Ru", "Ru", "Ru", "Ru", "Ru", "Ru", "Ru", "Ru", "Ru", "Ru", "Ru", "Ru", "Ru", "Ru", "Ru", "Ru", "Ru", "Ru", "Ru", "Ru", "Ru", "Ru", "Ru", "Ru", "Ru", "Ru", "Ru", "Ru", "Ru", "Ru", "Ru", "Ru", "Ru", "Ru", "Ru", "Ru", "Ru", "Ru", "Ru", "Ru", "Ru", "Ru", "Ru"], "positions_A": [[-4.925, 12.956, 19.588], [-2.932, 15.38, 22.439], [-5.106, 13.581, 22.196], [-2.884, 15.691, 19.639], [-5.743, 16.405, 19.65], [-3.27, 19.838, 22.142], [-5.158, 18.1, 23.039], [-3.226, 19.436, 19.197], [-0.024, 14.496, 19.352], [1.117, 15.3, 23.398], [-0.842, 13.622, 22.019], [1.517, 16.26, 20.894], [-0.734, 17.582, 19.664], [1.471, 20.101, 22.419], [-1.091, 18.208, 22.22], [1.246, 20.178, 19.525], [2.829, 8.149, 19.621], [5.596, 11.238, 22.308], [3.255, 9.259, 21.977], [4.065, 11.004, 18.941], [2.891, 13.78, 19.622], [5.233, 15.327, 22.603], [3.278, 13.717, 23.385], [5.627, 14.645, 19.63], [3.892, 17.326, 19.477], [5.429, 20.163, 22.222], [3.456, 18.492, 22.943], [4.627, 20.112, 19.345], [2.139, 4.557, 17.513], [0.062, 0.027, 17.498], [0.071, 6.343, 17.611], [-2.07, 1.865, 17.51], [-2.067, 8.136, 17.484], [-4.113, 3.64, 17.484], [-4.067, 9.988, 17.602], [-6.222, 5.478, 17.57], [-6.189, 11.799, 17.562], [-8.26, 7.27, 17.518], [-8.681, 10.982, 17.16], [-10.742, 6.487, 17.178], [1.707, 8.304, 17.158], [-0.355, 3.787, 17.149], [-0.371, 10.079, 17.176], [-2.405, 5.605, 17.163], [-6.588, 2.942, 17.176], [-4.486, 7.396, 17.172], [-8.66, 4.733, 17.12], [-6.57, 9.211, 17.164], [-8.644, 8.934, 15.505], [-10.725, 4.434, 15.505], [1.764, 6.234, 15.505], [-0.317, 1.734, 15.505], [-0.317, 8.034, 15.505], [-2.399, 3.534, 15.505], [-2.399, 9.835, 15.505], [-4.481, 5.334, 15.505], [-4.481, 11.635, 15.505], [-6.562, 7.134, 15.505], [-6.962, 10.874, 15.147], [-9.044, 6.373, 15.147], [3.446, 8.174, 15.147], [1.364, 3.673, 15.147], [1.364, 9.974, 15.147], [-0.717, 5.473, 15.147], [-4.88, 2.773, 15.147], [-2.799, 7.273, 15.147], [-6.962, 4.573, 15.147], [-4.88, 9.074, 15.147], [-6.88, 8.868, 13.425], [-8.961, 4.368, 13.425], [-8.961, 10.669, 13.425], [-11.043, 6.168, 13.425], [1.447, 7.968, 13.425], [-0.635, 3.468, 13.425], [-0.635, 9.769, 13.425], [-2.716, 5.268, 13.425], [-6.88, 2.568, 13.425], [-4.798, 7.068, 13.425], [-5.198, 10.808, 13.079], [-7.279, 6.307, 13.079], [-7.279, 12.608, 13.079], [-9.361, 8.108, 13.079], [-1.035, 0.907, 13.079], [1.047, 5.407, 13.079], [-3.116, 2.707, 13.079], [-1.035, 7.207, 13.079], [-5.198, 4.507, 13.079], [-3.116, 9.008, 13.079], [-5.115, 8.802, 11.377], [-7.197, 4.302, 11.377], [-7.197, 10.603, 11.377], [-9.279, 6.102, 11.377], [3.211, 7.902, 11.377], [1.129, 3.402, 11.377], [1.129, 9.703, 11.377], [-0.952, 5.202, 11.377], [-5.115, 2.502, 11.377], [-3.034, 7.002, 11.377], [-3.434, 10.742, 11.03], [-5.515, 6.241, 11.03], [-9.678, 3.541, 11.03], [-7.597, 8.041, 11.03], [-11.76, 5.341, 11.03], [-9.678, 9.842, 11.03], [-1.352, 2.641, 11.03], [0.729, 7.141, 11.03], [-3.434, 4.441, 11.03], [-1.352, 8.942, 11.03], [-3.351, 8.736, 9.283], [-5.433, 4.236, 9.283], [-5.433, 10.537, 9.283], [-7.514, 6.036, 9.283], [-7.514, 12.337, 9.283], [-9.596, 7.836, 9.283], [-1.27, 0.636, 9.283], [0.812, 5.136, 9.283], [-3.351, 2.436, 9.283], [-1.27, 6.936, 9.283], [-1.67, 10.676, 8.972], [-3.751, 6.175, 8.972], [-7.914, 3.475, 8.972], [-5.833, 7.976, 8.972], [-9.996, 5.275, 8.972], [-7.914, 9.776, 8.972], [0.412, 2.575, 8.972], [2.494, 7.075, 8.972], [-1.67, 4.375, 8.972], [0.412, 8.876, 8.972], [-1.587, 8.67, 7.284], [-3.669, 4.17, 7.284], [-3.669, 10.471, 7.284], [-5.75, 5.97, 7.284], [-5.75, 12.271, 7.284], [-7.832, 7.77, 7.284], [-11.995, 5.07, 7.284], [-9.913, 9.571, 7.284], [-1.587, 2.37, 7.284], [0.494, 6.87, 7.284], [-4.069, 1.609, 7.0], [-1.987, 6.109, 7.0], [-6.15, 3.409, 7.0], [-4.069, 7.91, 7.0], [-8.232, 5.209, 7.0], [-6.15, 9.71, 7.0], [-10.313, 7.009, 7.0], [-8.232, 11.51, 7.0], [0.095, 4.309, 7.0], [2.176, 8.81, 7.0]]}, "structure_after_dft": {"cell_A": [[4.163, 9.0, 0.0], [-12.489, 4.5, 0.0], [0.0, 0.0, 30.398]], "symbols": ["Sn", "Sn", "Se", "Se", "Sn", "Sn", "Se", "Se", "Sn", "Sn", "Se", "Se", "Sn", "Sn", "Se", "Se", "Sn", "Sn", "Se", "Se", "Sn", "Sn", "Se", "Se", "Sn", "Sn", "Se", "Se", "Ru", "Ru", "Ru", "Ru", "Ru", "Ru", "Ru", "Ru", "Ru", "Ru", "Ru", "Ru", "Ru", "Ru", "Ru", "Ru", "Ru", "Ru", "Ru", "Ru", "Ru", "Ru", "Ru", "Ru", "Ru", "Ru", "Ru", "Ru", "Ru", "Ru", "Ru", "Ru", "Ru", "Ru", "Ru", "Ru", "Ru", "Ru", "Ru", "Ru", "Ru", "Ru", "Ru", "Ru", "Ru", "Ru", "Ru", "Ru", "Ru", "Ru", "Ru", "Ru", "Ru", "Ru", "Ru", "Ru", "Ru", "Ru", "Ru", "Ru", "Ru", "Ru", "Ru", "Ru", "Ru", "Ru", "Ru", "Ru", "Ru", "Ru", "Ru", "Ru", "Ru", "Ru", "Ru", "Ru", "Ru", "Ru", "Ru", "Ru", "Ru", "Ru", "Ru", "Ru", "Ru", "Ru", "Ru", "Ru", "Ru", "Ru", "Ru", "Ru", "Ru", "Ru", "Ru", "Ru", "Ru", "Ru", "Ru", "Ru", "Ru", "Ru", "Ru", "Ru", "Ru", "Ru", "Ru", "Ru", "Ru", "Ru", "Ru", "Ru", "Ru", "Ru", "Ru", "Ru", "Ru", "Ru", "Ru", "Ru"], "positions_A": [[-4.926, 12.889, 19.548], [-3.087, 15.547, 22.411], [-5.493, 12.984, 21.983], [-2.96, 15.535, 19.531], [-5.738, 16.578, 19.634], [-3.959, 20.092, 22.025], [-6.129, 18.647, 22.735], [-3.154, 19.46, 19.163], [0.01, 14.586, 19.26], [0.421, 15.632, 23.576], [-0.839, 13.977, 21.772], [1.415, 17.161, 21.538], [-0.722, 17.532, 19.742], [1.93, 19.796, 22.397], [-2.078, 18.053, 22.193], [1.278, 20.212, 19.454], [2.919, 8.7, 19.987], [6.223, 11.192, 22.451], [3.729, 10.319, 22.404], [4.139, 11.065, 18.918], [3.031, 14.048, 19.549], [4.154, 15.516, 22.075], [2.602, 14.045, 23.762], [6.099, 15.282, 18.937], [3.87, 17.393, 19.425], [5.961, 21.132, 21.967], [4.377, 19.193, 22.955], [4.628, 20.153, 19.276], [2.144, 4.471, 17.438], [0.036, 0.008, 17.503], [-0.002, 6.371, 17.482], [-2.079, 1.84, 17.481], [-2.095, 8.143, 17.434], [-4.14, 3.619, 17.439], [-4.082, 9.96, 17.628], [-6.225, 5.432, 17.5], [-6.214, 11.773, 17.485], [-8.279, 7.25, 17.472], [-8.682, 10.954, 17.192], [-10.741, 6.44, 17.17], [1.717, 8.277, 17.204], [-0.396, 3.796, 17.184], [-0.365, 10.082, 17.144], [-2.438, 5.575, 17.153], [-6.615, 2.898, 17.129], [-4.517, 7.398, 17.168], [-8.683, 4.685, 17.09], [-6.584, 9.192, 17.143], [-8.644, 8.934, 15.494], [-10.725, 4.434, 15.494], [1.764, 6.234, 15.494], [-0.317, 1.734, 15.494], [-0.317, 8.034, 15.494], [-2.399, 3.534, 15.494], [-2.399, 9.835, 15.494], [-4.481, 5.334, 15.494], [-4.481, 11.635, 15.494], [-6.562, 7.134, 15.494], [-6.962, 10.874, 15.132], [-9.044, 6.373, 15.132], [3.446, 8.174, 15.132], [1.364, 3.673, 15.132], [1.364, 9.974, 15.132], [-0.717, 5.473, 15.132], [-4.88, 2.773, 15.132], [-2.799, 7.273, 15.132], [-6.962, 4.573, 15.132], [-4.88, 9.074, 15.132], [-6.88, 8.868, 13.425], [-8.961, 4.368, 13.425], [-8.961, 10.669, 13.425], [-11.043, 6.168, 13.425], [1.447, 7.968, 13.425], [-0.635, 3.468, 13.425], [-0.635, 9.769, 13.425], [-2.716, 5.268, 13.425], [-6.88, 2.568, 13.425], [-4.798, 7.068, 13.425], [-5.198, 10.808, 13.083], [-7.279, 6.307, 13.083], [-7.279, 12.608, 13.083], [-9.361, 8.108, 13.083], [-1.035, 0.907, 13.083], [1.047, 5.407, 13.083], [-3.116, 2.707, 13.083], [-1.035, 7.207, 13.083], [-5.198, 4.507, 13.083], [-3.116, 9.008, 13.083], [-5.115, 8.802, 11.39], [-7.197, 4.302, 11.39], [-7.197, 10.603, 11.39], [-9.279, 6.102, 11.39], [3.211, 7.902, 11.39], [1.129, 3.402, 11.39], [1.129, 9.703, 11.39], [-0.952, 5.202, 11.39], [-5.115, 2.502, 11.39], [-3.034, 7.002, 11.39], [-3.434, 10.742, 11.044], [-5.515, 6.241, 11.044], [-9.678, 3.541, 11.044], [-7.597, 8.041, 11.044], [-11.76, 5.341, 11.044], [-9.678, 9.842, 11.044], [-1.352, 2.641, 11.044], [0.729, 7.141, 11.044], [-3.434, 4.441, 11.044], [-1.352, 8.942, 11.044], [-3.351, 8.736, 9.31], [-5.433, 4.236, 9.31], [-5.433, 10.537, 9.31], [-7.514, 6.036, 9.31], [-7.514, 12.337, 9.31], [-9.596, 7.836, 9.31], [-1.27, 0.636, 9.31], [0.812, 5.136, 9.31], [-3.351, 2.436, 9.31], [-1.27, 6.936, 9.31], [-1.67, 10.676, 8.984], [-3.751, 6.175, 8.984], [-7.914, 3.475, 8.984], [-5.833, 7.976, 8.984], [-9.996, 5.275, 8.984], [-7.914, 9.776, 8.984], [0.412, 2.575, 8.984], [2.494, 7.075, 8.984], [-1.67, 4.375, 8.984], [0.412, 8.876, 8.984], [-1.587, 8.67, 7.328], [-3.669, 4.17, 7.328], [-3.669, 10.471, 7.328], [-5.75, 5.97, 7.328], [-5.75, 12.271, 7.328], [-7.832, 7.77, 7.328], [-11.995, 5.07, 7.328], [-9.913, 9.571, 7.328], [-1.587, 2.37, 7.328], [0.494, 6.87, 7.328], [-4.069, 1.609, 7.041], [-1.987, 6.109, 7.041], [-6.15, 3.409, 7.041], [-4.069, 7.91, 7.041], [-8.232, 5.209, 7.041], [-6.15, 9.71, 7.041], [-10.313, 7.009, 7.041], [-8.232, 11.51, 7.041], [0.095, 4.309, 7.041], [2.176, 8.81, 7.041]]}}], "notes_on_the_results": {"notes": ["in the second cell, the atoms of the sheet's lowest plane lie from 1.77 to 2.50 Å over the contact's top plane, and the barriers are means over places that differ by up to 0.44 eV", "a bond in the sheet has changed by over 10%, so the barriers only say where the free sheet's edges would lie"]}, "run_times": ["starting structure from the learned potential PET-MAD, 2 runs (128 to 148 atoms): 147 to 162 s each on 16 vCPUs (AMD EPYC).", "r²SCAN+rVV10 relaxation in our DFT code, 3 runs (128 to 148 atoms): 789 to 5,888 s each on 60 vCPUs (AMD EPYC, Intel Xeon).", "r²SCAN+rVV10 single point in our DFT code, 2 runs (128 to 148 atoms): 188 to 456 s each on 60 vCPUs (AMD EPYC).", "r²SCAN+rVV10 single points on the whole and its two parts in our DFT code, 2 runs (128 to 148 atoms): 190 to 245 s each on 60 vCPUs (AMD EPYC)."]}